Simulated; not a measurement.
{"material": "amorphous In₅₃Ga₁₈Zn₁₅Sn₁₄ oxide", "nominal_atomic_percent": {"Ga": 7.21, "In": 21.24, "O": 59.92, "Sn": 5.61, "Zn": 6.01}, "how_its_cells_were_made": "The learned potential PET-MAD-S 1.6 cooled 6 melts of about 100 atoms (starting temperature 3100 to 3500 K) at 69 to 76 K/ps, with its pressure corrected to DFT's, to 45% of their starting temperature, and then to 300 K in a few ps. VASP, in r²SCAN+rVV10 without spin, then relaxed each glass's atoms and volume at 0 K. Springs kept the hot anions from pairing. So fast a quench leaves more disorder than a real glass has, and the composition may really crystallise or unmix.", "cell": "Number 5 of 6. One cell's values scatter about the glass's.", "atoms_in_the_cell": {"Ga": 7, "In": 21, "O": 60, "Sn": 6, "Zn": 6}, "structure": {"method": "A learned potential's quench, last relaxed in r²SCAN+rVV10 by our DFT code.", "cubic_cell_side_angstrom": 10.754, "positions_angstrom": {"Ga": [[3.72, 7.94, 10.14], [9.07, 3.42, 5.1], [10.54, 1.79, 7.39], [10.42, 6.73, 2.83], [4.94, 2.08, 8.54], [8.6, 9.37, 1.7], [9.63, 9.39, 4.75]], "In": [[4.65, 7.28, 4.5], [6.66, 7.59, 7.22], [5.95, 7.52, 1.5], [9.92, 1.29, 3.06], [2.52, 6.56, 1.93], [5.62, 5.53, 9.65], [0.14, 6.19, 6.01], [3.18, 2.19, 5.72], [6.54, 9.79, 3.83], [9.04, 4.42, 8.53], [4.42, 4.34, 3.28], [7.95, 4.36, 1.41], [4.13, 10.51, 1.78], [1.88, 1.64, 0.71], [6.37, 9.74, 9.57], [2.16, 10.51, 8.39], [7.68, 6.47, 4.14], [0.96, 7.19, 9.17], [0.73, 9.33, 0.95], [2.12, 9.66, 4.12], [3.5, 6.95, 7.29]], "O": [[8.29, 2.57, 3.55], [6.46, 2.28, 7.44], [3.53, 8.51, 5.82], [9.23, 5.08, 10.51], [4.72, 9.28, 0.17], [2.07, 5.59, 6.67], [9.85, 7.98, 1.52], [0.25, 10.74, 7.63], [3.23, 6.03, 3.81], [6.12, 9.8, 7.48], [2.69, 8.45, 8.59], [9.61, 7.54, 4.58], [3.78, 0.79, 7.67], [10.36, 8.62, 9.84], [9.88, 2.51, 8.98], [0.37, 2.69, 1.65], [8.28, 7.68, 8.45], [4.31, 6.58, 0.6], [7.51, 8.85, 0.26], [8.91, 5.51, 2.79], [1.59, 10.75, 10.3], [6.06, 0.62, 2.28], [3.43, 0.3, 4.9], [1.34, 8.1, 2.91], [2.07, 10.64, 2.15], [9.02, 1.84, 6.3], [0.65, 5.5, 1.62], [5.83, 6.07, 3.2], [5.12, 3.45, 10.0], [8.61, 10.3, 3.44], [3.91, 1.71, 1.05], [0.53, 5.6, 4.12], [8.69, 9.7, 6.31], [6.33, 0.53, 5.23], [7.55, 4.64, 5.3], [4.05, 3.44, 7.4], [7.84, 2.49, 0.41], [2.0, 7.74, 0.21], [9.75, 0.1, 1.11], [8.33, 0.01, 8.77], [0.26, 10.52, 4.44], [5.73, 0.94, 9.82], [0.2, 7.85, 7.25], [1.92, 3.22, 9.96], [2.92, 4.38, 1.76], [5.2, 6.05, 6.37], [5.18, 3.15, 4.93], [1.46, 2.54, 7.07], [5.24, 7.51, 8.85], [2.71, 3.15, 3.99], [0.51, 5.21, 8.91], [10.71, 2.85, 4.33], [4.69, 8.9, 3.04], [6.01, 3.52, 2.11], [7.43, 8.23, 2.73], [9.83, 4.48, 6.59], [6.59, 8.03, 5.21], [6.98, 4.99, 8.11], [6.99, 6.06, 0.37], [3.36, 5.55, 9.1]], "Sn": [[2.12, 4.17, 8.12], [5.9, 2.08, 0.73], [1.14, 3.98, 3.12], [9.62, 9.22, 8.07], [7.5, 0.59, 6.88], [6.0, 4.13, 6.5]], "Zn": [[9.08, 1.25, 10.27], [4.57, 10.23, 6.27], [0.3, 4.35, 0.06], [8.66, 7.15, 10.49], [6.46, 2.08, 3.8], [3.45, 4.16, 0.0]]}}, "density": {"method": "The volume that VASP's r²SCAN+rVV10 gave after the learned potential's quench.", "known_error": "It was 4% from the measured density (root mean square) in 45 oxide glasses and dense films.", "g_per_cm3": 6.63}, "thermal_conductivity": {"method": "Calculated by the harmonic theory of Allen and Feldman, in r²SCAN+rVV10 without spin, by our plane-wave PAW DFT code. That relaxed the cell's atoms again at its volume, to 0.003 eV/Å, and found its force constants by perturbation theory, at 500 eV and Γ. They were interpolated to 4×4×4 wavevectors, with the long-ranged forces of the Born charges. A mode's diffusivity sums its couplings to the others by the heat flux, and we gave that sum's delta function a Gaussian's standard deviation of 1 meV, which is four spacings of the lower half of the modes. The modes have Bose–Einstein statistics, and the structure is frozen at every temperature. Anharmonicity, the long free paths of sound waves, any electrons' heat and a film's interfaces are left out.", "known_error": "It usually reads low, and it failed its check on films. For about 55 bulk oxide glasses at room temperature, it gave a median 0.8 of the measured value, and 0.65 to 1.1 for eight in ten. About a quarter of those were measured as diffusivities, which we multiplied by our own heat capacities. For 19 oxide and nitride films the median was 0.8 too, but that range was 0.5 to 1.6, and it predicted the changes between one laboratory's films no better than assuming none. In–Zn and In–Ga–Zn oxides read 0.45 to 0.75, and no oxide of Hf or Zr could be checked. Other temperatures are nearly unchecked, and the cold values can be much lower still, as Si₃N₄'s was at 100 K.", "at_300_k_w_per_m_k": 0.842, "along_x_y_and_z_at_300_k_w_per_m_k": [0.847, 0.839, 0.84], "by_temperature_w_per_m_k": {"100 K": 0.464, "150 K": 0.616, "200 K": 0.721, "250 K": 0.793, "300 K": 0.842, "400 K": 0.901, "500 K": 0.932, "600 K": 0.951}}, "dielectric_response": {"method": "Perturbation theory in r²SCAN+rVV10 by our DFT code, on a shifted 2×2×2 mesh, with the ions' part from the harmonic modes at Γ. One soft mode can dominate that part in a cell.", "known_error": "These weren't themselves checked against measurements. In 356 oxide cells both constants were a median 2% above those of a method in VASP, whose static constant erred by about 25% against measured oxides. That one was 1.6 to 1.8 times too high for five of nine films with much La or Zr, and only 0.4 to 0.6 of the four highest measured constants, those of Nb₂O₅, SrTa₂O₆, LaLuO₃ and a bismuth borate.", "electronic_dielectric_constant": 4.38, "static_dielectric_constant": 15.5, "mean_born_charges_e": {"Ga": 3.06, "In": 3.27, "O": -2.14, "Sn": 4.09, "Zn": 2.25}}, "run_times": ["r²SCAN+rVV10 relaxation, perturbation theory with a field and Allen–Feldman sums in our DFT code (100 atoms): 640 s on 16 vCPUs (AMD EPYC)."]}